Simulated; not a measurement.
{"material": "a (110) superlattice of perovskite SrTiO₃ and SrZrO₃, with 1 and 3 planes of cations in turn, stress-free", "wanted": "its permittivity, soft modes and gap, as a capacitor's dielectric", "series": ["a (110) superlattice of perovskite SrTiO₃ and another oxide, with 1 and 3 planes of cations in turn, stress-free: that oxide changes", "a (110) superlattice of perovskite SrTiO₃ and SrZrO₃, stress-free: the number of planes of each changes", "a (hkl) superlattice of perovskite SrTiO₃ and SrZrO₃, with 1 and 3 planes of cations in turn, stress-free: the layers' plane changes"], "method": "Plane-wave PAW DFT in VASP 6.6.1 (a patched build, r10), at 0 K and without spin, in a neutral periodic cell, Sr₁₆Ti₄Zr₁₂O₄₈. It has a cutoff of 600 eV, mostly the GW potentials, a correction for Pulay stress, and 4 k-points, moved a quarter of a step off Γ. The learned potential PET-MAD searched for distortions from 34 shaken starts, and PBEsol relaxed its lowest 3 minima and went on from the lowest. Each functional relaxed the atoms and the lattice itself, and went on downhill wherever a vibration at Γ was unstable, alone or with a strain, whose stiffness was taken from the learned potential. So only distortions with this cell's period were tried. Force constants are by central differences: along all 237 directions in PBEsol, and along the soft and polar ones (38 in r²SCAN+rVV10 and 38 in the LDA) in the others, with PBEsol's between the rest. Optical permittivities and Born charges are by perturbation theory, which VASP doesn't have for meta-GGAs. So each permittivity that is labelled r²SCAN+rVV10 has that functional's structure and forces, but PBEsol's optical part and Born charges on that structure. For fields of 1 MV/cm, the atoms are relaxed at fixed strain under the field's forces on their zero-field Born charges, with the symmetry that the field leaves. Gaps are on a finer mesh through Γ. A hybrid's is for the r²SCAN+rVV10 structure, as PBEsol's gap there plus the hybrid's change from it on a coarse mesh. The dielectric-dependent hybrid is PBE0 with its share of exact exchange set to 1 over PBEsol's mean optical permittivity there.", "definitions": "Permittivities are relative and at fixed strain, for one domain with classical ions at 0 K, and have no part from moving walls, hopping defects or carriers. a, b and c are the conventional axes of the ideal perovskite structure, as this cell deforms them. Where it shears them, values along a, b and c are along the three perpendicular directions that lie nearest to them. A mean is a third of the trace. A numerical range is for every force constant being 0.1 eV/Å² stiffer or softer, and a permittivity is given as over a value where a direction that carries a dipole is too flat to resolve. The permittivity between two fields is the change in electric displacement over the change in field, each applied to the relaxed cell. An axis's soft mode is the lowest transverse vibration that gives at least a tenth of the ions' permittivity along it, or else the one that gives most. Where several give about a tenth, a slight change in the forces can change which that is. A negative frequency is an imaginary one. A polar distortion is one that allows a polarisation which the ions on their ideal sites wouldn't, and may be only a dopant's off-centring. Shifts are from the nearest ideal sites, less the anions' mean shift. Their polarisation has no part from the electrons, and includes that of the atoms that move around a dopant or vacancy, which isn't ferroelectricity. Space groups hold within 0.012 Å, and coordinations are Hoppe's effective ones. A cell's framework is the bonds of the cations on Ti's sites, up to 1.3 times each one's mean length. The cell counts as its phase while it keeps most of the ideal framework's bonds, gains few others, and keeps roughly its shape, so it may be tilted, distorted, or rebuilt around a dopant.", "known_errors": ["Against measurements, where the first method is judged by marks that were set beforehand. In these checks alone, a cell with any polar distortion counts as having a 1/ε of 0, since none of the measured crystals is ferroelectric.", "1/ε of zirconates, hafnates, scandates and like perovskites at room temperature, in r²SCAN+rVV10, PBEsol and the LDA: 22 values are off by a mean 10%, 13% and 11%, or with signs −2.5%, −8% and −2.3% (mark 20%). That passes.", "1/ε between undoped oxides or their axes, in r²SCAN+rVV10, PBEsol and the LDA: 20 changes are off by 23%, 24% and 26% of their mean size (mark 50%); the sign is right in 20, 20 and 20 of 20 (mark 80%). That passes. Scored again afterwards, with each polar cell's own permittivity: 20 changes are off by 24%, 26% and 26% of their mean size; the sign is right in 20, 19 and 20 of 20.", "The permittivity in a field has no check against measurements for such oxides.", "Undoped oxides' soft modes at room temperature, in r²SCAN+rVV10, PBEsol and the LDA: 11 values are off by a mean 17%, 27% and 15%, or with signs −14%, −27% and −9% (mark 15%). That misses.", "Undoped oxides' lattice constants at room temperature, in r²SCAN+rVV10, PBEsol and the LDA: 12 values are off by a mean 0.2%, 0.3% and 1.2%, or with signs −0.2%, −0.3% and −1.2% (mark 0.5%). That passes.", "Undoped oxides' optical permittivity, which for the first method is PBEsol's on its structure, in r²SCAN+rVV10, PBEsol and the LDA: 7 values are off by a mean 15%, 16% and 15%, or with signs 15%, 16% and 15% (mark 10%). That misses.", "Undoped oxides' gaps, mostly optical ones, in HSE06, the dielectric-dependent hybrid, r²SCAN+rVV10, PBEsol and the LDA: 18 values are off by a mean 8%, 6%, 29%, 42% and 40%, or with signs −2.6%, 3.0%, −29%, −42% and −40% (mark 10%); 11 changes are off by 38%, 20%, 38%, 48% and 43% of their mean size (mark 50%); the sign is right in 10, 11, 10, 9 and 10 of 11 (mark 80%). That passes.", "No superlattice has a check against measurements.", "Undoped SrTiO₃ is slightly ferroelectric here in r²SCAN+rVV10 and PBEsol, but not in the LDA, so a change that undoes this can raise its permittivity. The real crystal isn't polar even when cold, because of its ions' quantum motion, which is left out here.", "A ferroelectric cell's permittivity is that of one frozen domain. So a dopant or strain that makes it more polar can lower it here, and yet raise it at room temperature, by bringing the Curie point nearer. No such permittivity has a check against measurements.", "A finer k-mesh moved a soft mode's force constant by up to 0.1 eV/Å² in rutile, anatase and SrTiO₃, which is about 3% of a permittivity of 100, and 30% of one of 1,000. Equivalent axes can differ by as much. Four cases were repeated whole on finer meshes, which moved their gaps by under 1%.", "In the first 63 repeats in Quantum ESPRESSO, with other potentials, PBEsol's 1/ε differed by a median 3%. Soft crystals differed more: KTaO₃'s permittivity was about 330 here and 2,500 there, and BaO's 109 and 75.", "The learned potential slightly favours polar forms. Of the first 135 cells that were searched again from another seed, two ended lower, by 1 and 4 meV per formula unit. "], "doubts": ["Some of these results are doubtful; see the notes after them."], "static_permittivity_normal_to_the_layers": {"r²SCAN+rVV10": 44.5, "PBEsol": 48.9, "LDA": 43.0}, "static_permittivity_along_a_b_c": {"r²SCAN+rVV10": [41.8, 41.8, 30.7], "PBEsol": [46.0, 45.7, 33.4], "LDA": [41.0, 39.9, 30.9]}, "mean_static_permittivity": {"r²SCAN+rVV10": 38.1, "PBEsol": 41.7, "LDA": 37.3}, "principal_static_permittivities": {"r²SCAN+rVV10": [30.7, 39.1, 44.5], "PBEsol": [33.4, 42.9, 48.9], "LDA": [30.9, 37.8, 43.1]}, "optical_permittivity_along_a_b_c": {"PBEsol on the r²SCAN+rVV10 structure": [4.92, 4.93, 4.75], "PBEsol": [4.92, 4.93, 4.75], "LDA": [4.93, 4.94, 4.77]}, "normal to the layers": {"static_permittivity's_numerical_range": {"r²SCAN+rVV10": [43.2, 46.0], "PBEsol": [47.2, 50.7], "LDA": [41.7, 44.4]}, "permittivity_between_fields_of_±1_MV_per_cm": {"r²SCAN+rVV10": 44.4, "PBEsol": 49.2, "LDA": 42.6}, "polarisation_gained_in_each_field_uC_per_cm2": {"r²SCAN+rVV10": [3.85, 3.85], "PBEsol": [4.27, 4.27], "LDA": [3.68, 3.68]}, "energy_stored_in_each_field_J_per_cm3": {"r²SCAN+rVV10": [1.92, 1.92], "PBEsol": [2.14, 2.14], "LDA": [1.82, 1.82]}}, "soft_mode_along_a_b_c_per_cm": {"r²SCAN+rVV10": [141, 206, 143], "PBEsol": [137, 195, 136], "LDA": [146, 205, 223]}, "its_share_of_the_ions'_permittivity": {"r²SCAN+rVV10": [0.13, 0.34, 0.11], "PBEsol": [0.14, 0.34, 0.12], "LDA": [0.14, 0.3, 0.1]}, "the_cell's_lowest_and_highest_optical_vibration_per_cm": {"PBEsol": [67, 789]}, "gap_eV": {"r²SCAN+rVV10": 3.6, "PBEsol": 3.15, "LDA": 3.17, "HSE06": 4.77, "dielectric-dependent hybrid": 5.1}, "dielectric-dependent_hybrid's_share_of_exact_exchange": 0.205, "space_group": {"r²SCAN+rVV10": "P2_1, with a polar distortion", "PBEsol": "P2_1, with a polar distortion", "LDA": "P2_1, with a polar distortion"}, "a_b_c_A": {"r²SCAN+rVV10": [4.047, 4.046, 4.083], "PBEsol": [4.037, 4.037, 4.073], "LDA": [4.003, 4.003, 4.033]}, "angles_deg": {"r²SCAN+rVV10": [90.0, 90.0, 89.8], "PBEsol": [90.0, 90.0, 89.8], "LDA": [90.0, 90.0, 89.7]}, "volume_per_formula_unit_A3": {"r²SCAN+rVV10": 66.85, "PBEsol": 66.38, "LDA": 64.63}, "mean_polar_shift_of_Ti_along_a_b_c_A": {"r²SCAN+rVV10": [0.0, 0.0, 0.172], "PBEsol": [0.0, 0.0, 0.176], "LDA": [0.0, 0.0, 0.163]}, "polarisation_of_the_ions'_shifts_by_formal_charges_uC_per_cm2": {"r²SCAN+rVV10": 7.6, "PBEsol": 7.9, "LDA": 7.4}, "mean_angle_at_the_anions_that_join_octahedra_deg": {"r²SCAN+rVV10": 158.4, "PBEsol": 157.6, "LDA": 156.8}, "what_explains_them_in_r²SCAN+rVV10": {"by_element": {"Sr": {"mean_bond_A": 2.691, "shortest_bond_A": 2.499, "coordination": 8.5, "largest_shift_A": 0.27, "mean_PBEsol_born_charge_along_a_b_c_e": [2.51, 2.51, 2.49]}, "Ti": {"mean_bond_A": 1.94, "shortest_bond_A": 1.823, "coordination": 5.2, "largest_shift_A": 0.18, "mean_PBEsol_born_charge_along_a_b_c_e": [5.98, 6.0, 5.1]}, "Zr": {"mean_bond_A": 2.089, "shortest_bond_A": 2.072, "coordination": 6.0, "largest_shift_A": 0.06, "mean_PBEsol_born_charge_along_a_b_c_e": [6.14, 6.13, 5.95]}, "O": {"largest_shift_A": 0.48, "mean_PBEsol_born_charge_along_a_b_c_e": [-2.87, -2.87, -2.74]}}, "framework's_bonds": {"ideal": 96, "lost": 0, "new": 0}, "valence_edge": {"over_the_mean_potential_at_the_oxygen_cores_eV": 121.68, "elements'_shares": {"O": 0.96}}, "conduction_edge": {"over_the_mean_potential_at_the_oxygen_cores_eV": 125.28, "elements'_shares": {"Ti": 0.68, "Zr": 0.22, "O": 0.05}}}, "changes": {"from": "perovskite SrTiO₃, stress-free", "1000 over the mean static permittivity": {"r²SCAN+rVV10": 24.8, "PBEsol": 20.9, "LDA": 25.3, "methods_agree_on_the_sign": "yes"}, "the gap, in eV": {"r²SCAN+rVV10": 1.22, "PBEsol": 1.03, "LDA": 1.19, "HSE06": 1.28, "dielectric-dependent hybrid": 1.68, "methods_agree_on_the_sign": "yes"}}, "r²SCAN+rVV10_structure": {"cell_A": [[0.0, 0.0, 8.166], [8.105, 8.102, 0.0], [-8.083, 8.08, 0.0]], "fractional_positions": {"Sr": "0.0048 0.0069 0.4976; 0.5048 0.9931 0.5024; 0.0026 0.2509 0.7527; 0.5032 0.2270 0.7473; 0.0048 0.0069 0.9976; 0.5048 0.9931 0.0024; 0.0026 0.2509 0.2527; 0.5032 0.2270 0.2473; 0.9997 0.5158 0.4951; 0.4997 0.4842 0.5049; 0.0032 0.7730 0.7527; 0.5026 0.7491 0.7473; 0.9997 0.5158 0.9951; 0.4997 0.4842 0.0049; 0.0032 0.7730 0.2527; 0.5026 0.7491 0.2473", "Ti": "0.2686 0.9991 0.7528; 0.7686 0.0009 0.7472; 0.2686 0.9991 0.2528; 0.7686 0.0009 0.2472", "Zr": "0.2502 0.2453 0.5011; 0.7500 0.2463 0.5009; 0.2503 0.4996 0.7503; 0.7503 0.5004 0.7497; 0.2502 0.2453 0.0011; 0.7500 0.2463 0.0009; 0.2503 0.4996 0.2503; 0.7503 0.5004 0.2497; 0.2500 0.7537 0.4991; 0.7502 0.7547 0.4989; 0.2500 0.7537 0.9991; 0.7502 0.7547 0.9989", "O": "0.9887 0.0001 0.7206; 0.4887 0.9999 0.7794; 0.2188 0.1316 0.8578; 0.7743 0.1333 0.8568; 0.9887 0.0001 0.2206; 0.4887 0.9999 0.2794; 0.9991 0.2345 0.5334; 0.2800 0.1045 0.6174; 0.2188 0.1316 0.3578; 0.4992 0.2470 0.4657; 0.7135 0.1066 0.6182; 0.7743 0.1333 0.3568; 0.9999 0.4866 0.7118; 0.2122 0.3892 0.8936; 0.2931 0.3556 0.6423; 0.4999 0.5134 0.7882; 0.7861 0.3900 0.8932; 0.7057 0.3575 0.6408; 0.2057 0.6425 0.8592; 0.7931 0.6444 0.8577; 0.9991 0.2345 0.0334; 0.2800 0.1045 0.1174; 0.4992 0.2470 0.9657; 0.7135 0.1066 0.1182; 0.9999 0.4866 0.2118; 0.2122 0.3892 0.3936; 0.2931 0.3556 0.1423; 0.4999 0.5134 0.2882; 0.7861 0.3900 0.3932; 0.7057 0.3575 0.1408; 0.9992 0.7530 0.5343; 0.2861 0.6100 0.6068; 0.2057 0.6425 0.3592; 0.4991 0.7655 0.4666; 0.7122 0.6108 0.6064; 0.7931 0.6444 0.3577; 0.2135 0.8934 0.8818; 0.2743 0.8667 0.6432; 0.7800 0.8955 0.8826; 0.7188 0.8684 0.6422; 0.9992 0.7530 0.0343; 0.2861 0.6100 0.1068; 0.4991 0.7655 0.9666; 0.7122 0.6108 0.1064; 0.2135 0.8934 0.3818; 0.2743 0.8667 0.1432; 0.7800 0.8955 0.3826; 0.7188 0.8684 0.1422"}}, "notes_on_the_results": {"doubts": ["In r²SCAN+rVV10, PBEsol and the LDA the cell is polar, so its permittivity may be a frozen ferroelectric's, and far from that at room temperature."]}, "run_times": ["a search with the learned potential PET-MAD, 3 runs (20 to 80 atoms): 70 to 514 s each on 16 vCPUs (AMD EPYC).", "PBEsol relaxation in VASP, 4 runs (80 atoms): 1,199 to 1,492 s each on 32 vCPUs (AMD EPYC, Intel Xeon).", "PBEsol forces on displaced atoms in VASP, 16 runs (80 atoms): 2,319 to 8,422 s each on 32 vCPUs (AMD EPYC, Intel Xeon).", "r²SCAN+rVV10 relaxation in VASP (80 atoms): 4,790 s on 32 vCPUs (Intel Xeon).", "PBEsol permittivity and Born charges by perturbation theory in VASP, 2 runs (80 atoms): 7,965 to 15,297 s each on 32 vCPUs (AMD EPYC).", "r²SCAN+rVV10 forces on displaced atoms in VASP, 15 runs (80 atoms): 1,032 to 1,957 s each on 32 vCPUs (AMD EPYC, Intel Xeon).", "r²SCAN+rVV10 relaxation under constant forces in VASP (80 atoms): 3,115 s on 32 vCPUs (AMD EPYC).", "r²SCAN+rVV10 levels on a fine mesh in VASP (80 atoms): 1,959 s on 32 vCPUs (AMD EPYC).", "PBEsol relaxation under constant forces in VASP (80 atoms): 901 s on 32 vCPUs (AMD EPYC).", "PBEsol levels on a fine mesh in VASP, 2 runs (80 atoms): 1,526 to 1,710 s each on 32 vCPUs (AMD EPYC).", "LDA relaxation in VASP (80 atoms): 1,191 s on 32 vCPUs (Intel Xeon).", "LDA forces on displaced atoms in VASP, 7 runs (80 atoms): 888 to 2,453 s each on 32 vCPUs (AMD EPYC, Intel Xeon).", "LDA permittivity and Born charges by perturbation theory in VASP (80 atoms): 8,560 s on 32 vCPUs (Intel Xeon).", "LDA relaxation under constant forces in VASP (80 atoms): 1,042 s on 32 vCPUs (AMD EPYC).", "LDA levels on a fine mesh in VASP (80 atoms): 1,139 s on 32 vCPUs (Intel Xeon).", "HSE06 single point in VASP, 3 runs (20 to 80 atoms): 371 to 2,159 s each on 32 vCPUs (AMD EPYC).", "dielectric-dependent hybrid single point in VASP (80 atoms): 2,836 s on 32 vCPUs (AMD EPYC).", "PBEsol relaxation in VASP, 4 runs (20 atoms): 110 to 316 s each on 16 vCPUs (AMD EPYC).", "PBEsol forces on displaced atoms in VASP, 4 runs (20 atoms): 511 to 1,289 s each on 16 vCPUs (AMD EPYC, Intel Xeon).", "r²SCAN+rVV10 relaxation in VASP, 3 runs (20 atoms): 293 to 1,237 s each on 16 vCPUs (AMD EPYC).", "PBEsol permittivity and Born charges by perturbation theory in VASP, 2 runs (20 atoms): 721 to 1,308 s each on 16 vCPUs (AMD EPYC).", "r²SCAN+rVV10 forces on displaced atoms in VASP, 5 runs (20 atoms): 593 to 840 s each on 16 vCPUs (AMD EPYC, Intel Xeon).", "LDA relaxation in VASP, 2 runs (20 atoms): 265 to 856 s each on 16 vCPUs (AMD EPYC).", "LDA forces on displaced atoms in VASP, 4 runs (20 atoms): 135 to 689 s each on 16 vCPUs (AMD EPYC).", "PBEsol levels on a fine mesh in VASP, 2 runs (20 atoms): 176 to 223 s each on 16 vCPUs (AMD EPYC)."]}